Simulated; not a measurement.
{"formula": "Rb2CuCl4", "space_group": "Cmce", "property": "the thermal expansion, the Grüneisen parameter, and the volume and bulk modulus when warm", "method": {"name": "quasi-harmonic phonons, starting from the crystal as relaxed in r²SCAN+rVV10", "program": "The DFT code; the learned potential PET-OMat", "settings": {"functional": "PBEsol", "axes": false}, "run_in": "PBEsol", "in_general": "Phonons at a few wavevectors are calculated with the crystal pulled and pushed, after relaxing it in the chosen functional. Grüneisen's relation gives the expansion, at the volume of 0 K. Further anharmonicity and magnetic disorder are left out. For 50 simple crystals at 300 K, PBEsol and r²SCAN were typically 5–10% off measurement, and one time in ten a quarter off (Adachi, 2009; Corruccini and Gniewek, 1961; others). The DFT code gives the forces and stresses. Our own scripts take the compliance and the phonons by finite differences, and sum over the modes. Learned potentials, on structures that they relaxed, usually guide the choice of wavevectors and swelling."}, "caution": "Some of these results are doubtful; see the notes after them.", "structure": {"cell": {"a": 15.575, "b": 7.033, "c": 7.034}, "sites": [["Rb", "8d", 0.3603, 0, 0], ["Cu", "4a", 0, 0, 0], ["Cl", "8d", 0.1518, 0, 0], ["Cl", "8f", 0, 0.2285, 0.2285]], "relaxed_in": "r²SCAN+rVV10", "starting_structure": "a measured one from the Crystallography Open Database"}, "values": {"mean_linear_thermal_expansion_at_300_K_by_PBEsol_in_10⁻⁶/K": null, "mean_linear_thermal_expansion_from_300_to_1000_K_by_PBEsol_in_10⁻⁶/K": null, "mean_Grüneisen_parameter_at_300_K_by_PBEsol": null, "thermal_pressure_coefficient_at_300_K_by_PBEsol_in_MPa/K": null, "Reuss_bulk_modulus_at_300_K_by_PBEsol_in_GPa": null, "heat_capacity_at_constant_pressure_at_300_K_by_PBEsol_in_J/(K·mol_of_atoms)": null, "volume_at_300_K_with_vibrations_by_PBEsol_in_Å³_per_atom": null, "mean_linear_thermal_expansion_at_300_K_in_the_full_quasi-harmonic_approximation_by_PBEsol_in_10⁻⁶/K": null, "share_of_the_positive_part_of_the_expansion_at_300_K_that_modes_with_a_negative_Grüneisen_parameter_cancel_by_PBEsol_in_%": null}, "notes_on_the_results": {"notes": ["Thermal expansion, quasi-harmonic to first order, in the DFT code with PBEsol, after relaxing the crystal again in that method, to 27.32 Å³ per atom. There it has lost its gap, so these are the phonons of another electronic state. Its largest moment there is 0.51 μB, where r²SCAN+rVV10 gave 0.59. The expansion isn't settled, since some modes change so steeply with strain that the approximation fails by 300 K, as it does near a soft mode or in a very anharmonic crystal. The mode most at fault lies at 47 cm⁻¹, with 69% of its kinetic energy on Rb, and has a Grüneisen parameter of 6.1. Taken at face value it gives a mean linear coefficient of 53.5 × 10⁻⁶/K. The numbers that follow may be far off, and aren't counted as results. The phonons are frozen waves at 2 special wavevectors, in supercells of up to 28 atoms, with the crystal pulled and pushed by up to 0.8%. The wavevectors were chosen by the learned potential PET-OMat, which gives 62.2 × 10⁻⁶/K for the mean coefficient, on a structure that the potential relaxed and DFT didn't.", "At 300 K the mean linear coefficient is 53.5 × 10⁻⁶/K. The mean coefficient is 50.9 at 100 K and 53.7 at 200 K. By 400 K its mean length has changed by over 1.7%, beyond which this first-order theory isn't trusted. At face value, and if the crystal stays solid, it gives 52.9 at 400 K, 52.1 at 500 K, 50.4 at 700 K, 47.9 at 1000 K, 45.3 at 1300 K and an average of 50.8 from 300 to 1000 K, which isn't counted as a result. The modes and the stiffness are kept as at 0 K, so a real crystal's coefficient usually rises further when hot.", "At 300 K the coefficient is the mean Grüneisen parameter, 1.33, times the heat capacity, 1.49 J/(K cm³), over three times the bulk modulus, 12.4 GPa by Reuss's bound, all at the volume that zero-point motion gives at 0 K. The first two multiply to the thermal pressure coefficient, by which the pressure rises at fixed volume: 1.99 MPa/K. The full quasi-harmonic approximation, which lets the crystal soften as it swells, runs away by 300 K. Here the full approximation takes each frequency as a straight line in the strain. In our test on seven cubic crystals, a fifth to a third of its rise over the first-order value came from that simplification.", "The lowest third of the modes, at 57 cm⁻¹ on average and with 65% of their kinetic energy on Rb, have a Grüneisen parameter of 2.40, and add 32.6 × 10⁻⁶/K to the mean coefficient. For the middle third (101 cm⁻¹, 65% on Cl) those are 1.68 and 22.5, and for the highest (195 cm⁻¹, 79% on Cl) 0.07 and 0.9. Each parameter may be off by 0.4 or more. The electrons add −2.6 × 10⁻⁶/K to the mean coefficient. Modes with a negative Grüneisen parameter cancel 13% of what the rest adds.", "Zero-point motion changes the static crystal's volume by +0.87%, and warming to 300 K by a further +4.24%, which makes 28.73 Å³ per atom. That takes the bulk modulus from the static crystal's 12.7 GPa to 10.8. The heat capacity at 300 K is 24.3 J/(K·mol of atoms) at constant volume, and 25.9 at constant pressure. Of each, 0.2 is the electrons'.", "The calculated modes' frequencies follow, in cm⁻¹ at the volume of 0 K, with each one's Grüneisen parameter under an even pressure in brackets. At the zone-boundary point q = (1, 0, 0), which stands for 50.0% of the zone: 19 (−1.35), 19 (−1.36), 47 (6.07), 49 (5.99), 53 (2.01), 53 (2.20), 55 (3.00), 59 (2.60), 66 (2.31), 67 (3.77), 67 (3.73), 71 (1.69), 71 (0.90), 72 (1.41), 79 (1.02), 80 (0.72), 88 (0.59), 92 (4.86), 93 (4.95), 95 (0.82), 99 (3.06), 99 (3.05), 99 (2.82), 106 (1.79), 107 (1.66), 119 (−3.33), 124 (−5.78), 137 (1.02), 138 (0.98), 151 (−0.49), 162 (0.87), 162 (0.86), 162 (1.68), 163 (−1.58), 163 (0.17), 163 (0.18), 170 (0.45), 228 (−0.62), 250 (−0.39), 255 (0.77), 2 × 275 (−0.32). At q = (1, 0, 1/2), which stands for 50.0% of the zone: 2 × 42 (4.34), 2 × 45 (0.34), 2 × 53 (1.64), 2 × 54 (2.77), 2 × 68 (3.50), 2 × 74 (2.24), 2 × 77 (2.30), 2 × 78 (2.99), 2 × 82 (2.16), 2 × 83 (3.00), 2 × 101 (2.50), 2 × 105 (2.36), 2 × 117 (1.06), 2 × 138 (0.41), 2 × 156 (0.65), 2 × 157 (0.20), 2 × 157 (−0.03), 2 × 167 (0.25), 2 × 221 (−0.21), 2 × 237 (−0.50), 2 × 274 (−0.30). Here q is in the reciprocal axes of the conventional cell.", "In DFT the crystal is stable at the wavevectors that were calculated, near the volume that zero-point motion gives it, and hasn't been tested elsewhere. The electrons are smeared by 0.25 eV, which can hide an instability that comes from states near the Fermi level. The crystal is stable throughout the zone in the learned potential PET-OMat, on a structure that the potential relaxed and DFT didn't. Left out are defects, melting and other changes of phase, and any anharmonicity beyond the modes' shift with strain. The spins keep their order at 0 K, so what its loss does to the volume, which makes Invar and other magnets shrink, is left out too."], "on_the_method": {"caveats": ["The full quasi-harmonic approximation, which lets the crystal soften as it swells, runs away by 300 K. Here the full approximation takes each frequency as a straight line in the strain. In our test on seven cubic crystals, a fifth to a third of its rise over the first-order value came from that simplification."]}}, "run_times": {"this_calculation": ["PBEsol single point, 19 runs (14 atoms, spin-polarised): from 9 s (36 k-points) to 47 s (120 k-points) on 4 vCPUs, summing to 9.5 min.", "PBEsol single point, 29 runs (spin-polarised): from 11 s (14 atoms, 300 k-points) to 61 s (28 atoms, 45 k-points) on 16 vCPUs, summing to 17 min.", "PBEsol relaxation (14 atoms, 120 k-points, spin-polarised, 5 steps): 10 s on 16 vCPUs (AMD EPYC).", "The learned potential PET-OMat, relaxation, and quasi-harmonic phonons in supercells (14-atom unit cell): 49 s on 4 vCPUs (AMD EPYC).", "Together these used 5.3 vCPU-hours."]}}